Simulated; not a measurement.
{"formula": "Pt2RhS6", "space_group": "C2/m", "property": "Bader charges", "method": {"name": "r²SCAN+rVV10, with Bader's analysis of the density", "program": "our DFT code", "known_error": "In our tests on over 100 crystals, our DFT code's and VASP's mean charges of an element differed by 0.01 e in the median, and by about 0.3 e at most, in perchlorates, where our DFT code's match a calculation with all the electrons."}, "notes": ["Sites are numbered by element in the order of the structure's list, and are given only where an element's atoms differ by 0.05 e or more.", "A Bader charge is not an oxidation state: in a salt it's usually smaller, and in an alloy it also counts how the atoms share the space.", "Our own script averages the atoms' charges, and gives any maximum of the density on a bond between two like atoms of a non-metal or metalloid to those atoms.", "Electrons between the atoms, as in an electride, count as an atom's unless the density has a maximum there.", "The values leave out spin–orbit coupling."], "structure": {"cell": {"a": 10.777, "b": 3.515, "c": 9.714, "beta": 112.18}, "sites": [["Pt", "4i", 0.3333, 0, 0.6675], ["Rh", "2a", 0, 0, 0], ["S", "4i", 0.0068, 0, 0.2458], ["S", "4i", 0.3268, 0, 0.4179], ["S", "4i", 0.3422, 0, 0.9155]], "relaxed_in": "r²SCAN+rVV10", "starting_structure": "a calculated one from the Alexandria database"}, "values": {"mean_charges_e": {"Pt": 0.52, "Rh": 0.63, "S": -0.28}, "charges_of_unlike_sites_e": {"S1": -0.28, "S2": -0.25, "S3": -0.31}, "mean_basin_volumes_Å3": {"Pt": 15.6, "Rh": 13.8, "S": 20.9}}, "ground_state": {"method": "r²SCAN+rVV10", "program": "our DFT code", "energy_above_hull_meV_per_atom": 82, "magnetic_order": "none"}, "run_times": {"this_property": ["Our DFT code, r²SCAN+rVV10 single point with Bader charges (9 atoms, 540 k-points): 13 s on 16 vCPUs (AMD EPYC)."]}}